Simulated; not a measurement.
{"formula": "Sr2MnSi2O7", "space_group": "P-42_1m", "property": "orbital make-up of the electronic states", "method": {"name": "r²SCAN+U (U = 1.7 eV on Mn), with Löwdin's projections of the states", "program": "our DFT code", "known_error": "In our tests on eleven compounds of Cr to Ni, VASP's U, which acts on other orbitals than our DFT code's, gave the d states 1 to 9 points more of the valence edge, in one made the lowest empty state another band's, and moved the d states' centre up by up to 0.4 eV and the anion's p down by up to 0.6 in the five where those were compared, while another choice of orbitals often changes a share by 10 to 60% of itself."}, "notes": ["Our DFT code projects the states on free atoms' orbitals, made orthogonal by Löwdin's method, and our own script averages over energy, so counts and shares are approximate.", "A shell's centre is the mean energy of the middle 80% of its filled states, over all its element's atoms, and its marks are the means around their 10% and 90% points. Its count includes its share of the bonds, so a formally empty shell has one too.", "What a shell has below the lowest energy that is counted, as in the 2s bands of N, O and F, is left out, so its count can be short.", "Energies are from the valence-band top, and states are counted down to −12 eV. A shell may have gaps between its marks, so its centre is a mean and needn't be a level. Weight in a distant band can pull a mark far out, and the centre too.", "The U lowers the filled states of the shell that it acts on and raises the empty ones, so these figures depend on its size.", "The shares of the highest filled and the lowest empty state are means over any states that are degenerate with them. Those within 0.3 eV can differ, since a flatter band nearby can outweigh that state.", "The empty d shell of Sr is projected on for the shares, and not for the counts.", "The d shell of Sr is wide enough to take in part of the neighbours' states, so its weight in the filled states can be too high.", "The remaining notes are on the crystal's structure and ground state.", "In our tests on oxides of divalent Mn or Ni, the gap in r²SCAN with a U was mostly too narrow, by up to 1.8 eV.", "r²SCAN+U can choose the wrong magnetic order, or give one to a crystal that really has none."], "caution": "Some of these results are doubtful; see the notes after them.", "structure": {"cell": {"a": 8.143, "c": 5.157}, "sites": [["Sr", "4e", 0.1665, 0.6665, 0.4939], ["Mn", "2a", 0, 0, 0], ["Si", "4e", 0.3632, 0.8632, 0.0616], ["O", "2c", 0, 0.5, 0.8335], ["O", "4e", 0.3601, 0.8601, 0.7511], ["O", "8f", 0.0784, 0.196, 0.7914]], "relaxed_in": "r²SCAN+U (U = 1.7 eV on Mn)", "starting_structure": "a measured one from the Crystallography Open Database"}, "values": {"filled_shells": {"Mn 3d": {"electrons_per_atom": 5.2, "centre_eV": -1.85, "lower_mark_eV": -4.7, "upper_mark_eV": -0.2}, "Si 3p": {"electrons_per_atom": 0.9, "centre_eV": -4.99, "lower_mark_eV": -7.2, "upper_mark_eV": -2.9}, "O 2p": {"electrons_per_atom": 5.2, "centre_eV": -3.51, "lower_mark_eV": -6.1, "upper_mark_eV": -1.8}}, "shares_within_0.3_eV_of_the_valence_band_top_percent": {"Mn 3d": 56, "O 2p": 39, "Sr 4d": 2, "Si 3p": 1, "the rest": 3}, "shares_within_0.3_eV_of_the_conduction_band_bottom_percent": {"Sr 4d": 7, "O 2p": 5, "Si 3p": 1, "Mn 3d": 1, "the rest": 86}, "shares_of_the_highest_filled_state_percent": {"Mn 3d": 55, "O 2p": 40, "Sr 4d": 1, "Si 3p": 1, "the rest": 3}, "shares_of_the_lowest_empty_state_percent": {"Sr 4d": 7, "O 2p": 3, "the rest": 89}}, "ground_state": {"method": "r²SCAN+U", "program": "our DFT code", "energy_above_hull_meV_per_atom": 0, "magnetic_order": "antiferromagnetic"}, "notes_on_the_results": {"notes": ["The rest of the states lies in shells that aren't named, such as most elements' outer s, or in no orbital, as between the atoms. At the conduction-band bottom it is so large that the named shells are a poor description. Most metals' empty p shells aren't projected on, so their neighbours' counts and shares take in part of that weight."]}, "run_times": {"this_property": ["Our DFT code, r²SCAN+U single point with density of states, 2 runs (24 atoms, 45 k-points, 539-point k-mesh for the density of states, spin-polarised): 92 s to 1.9 min each on 16 vCPUs (AMD EPYC).", "Of these, the runs added for the analysis of the shells used 31 vCPU-minutes.", "Of these, the runs added for the analysis of the band edges used 25 vCPU-minutes."]}}